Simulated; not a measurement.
{"formula": "C3H5N9", "space_group": "P-1", "property": "spin–orbit splittings at the band edges", "method": {"name": "r²SCAN with spin–orbit coupling", "program": "dft", "known_error": "In our tests on 11 semiconductors with no atom heavier than tellurium, r²SCAN's split-off energies were typically 5% under the measured ones (in Carrier and Wei, arXiv:cond-mat/0403409), while its gaps are usually too narrow, and its spin splittings have had only one test against measurement (Sakano et al., arXiv:1205.3005)."}, "notes": ["The bands, and so the gap, were made self-consistent with spin–orbit coupling, with no atom moved.", "The crystal has an inversion, which with time reversal keeps every level twofold, so no band's spins are split.", "Coordinates of k are in the reciprocal axes of the conventional cell.", "The remaining notes are on the crystal's structure and ground state.", "In a crystal of molecules, the gap in r²SCAN+rVV10 was typically 35 to 45% narrower than by G₀W₀ in our tests."], "structure": {"cell": {"a": 4.883, "b": 5.846, "c": 11.755, "alpha": 99.2, "beta": 88.46, "gamma": 104.51}, "sites": [["C", "2i", 0.0083, 0.1161, 0.1599], ["C", "2i", 0.176, 0.9598, 0.3848], ["C", "2i", 0.1888, 0.0065, 0.7568], ["H", "2i", 0.2431, 0.7107, 0.9298], ["H", "2i", 0.2112, 0.3185, 0.3966], ["H", "2i", 0.2751, 0.8757, 0.6996], ["H", "2i", 0.3666, 0.1393, 0.8015], ["H", "2i", 0.4503, 0.2292, 0.483], ["N", "2i", 0.0437, 0.1293, 0.6908], ["N", "2i", 0.0525, 0.75, 0.9135], ["N", "2i", 0.0807, 0.5767, 0.3547], ["N", "2i", 0.0979, 0.3723, 0.7084], ["N", "2i", 0.1823, 0.3377, 0.0305], ["N", "2i", 0.2559, 0.7737, 0.4136], ["N", "2i", 0.2786, 0.1177, 0.1497], ["N", "2i", 0.2894, 0.1895, 0.4233], ["N", "2i", 0.3783, 0.2565, 0.0694]], "relaxed_in": "r²SCAN+rVV10", "starting_structure": "a measured one from the Crystallography Open Database"}, "values": {"r²SCAN_gap_without_the_coupling_eV": 3.52, "r²SCAN_gap_with_the_coupling_eV": 3.52, "valence_top_at": "zone-boundary point k = (0.5, −0.5, 0)", "conduction_bottom_at": "zone-boundary point k = (0, 0, 0.5)", "valence_spin_splitting_meV": 0, "valence_spin_splitting_coefficient_α_eV_Å": 0, "conduction_spin_splitting_meV": 0, "conduction_spin_splitting_coefficient_α_eV_Å": 0}, "ground_state": {"method": "r²SCAN+rVV10", "program": "dft", "energy_above_hull_meV_per_atom": 284, "magnetic_order": "none"}, "notes_on_the_results": {"notes": ["Without the coupling, neither edge is a threefold level that lies clear of the other bands, so no split-off energy is given."]}, "run_times": {"this_property": ["r²SCAN single point, 2 runs (34 atoms): 5 s (32 k-points) and 12 s (144 k-points) on 16 vCPUs (AMD EPYC).", "r²SCAN single point with band energies, 2 runs (34 atoms, 32 k-points): 9 s (bands at 45 k-points) and 14 s (bands at 152 k-points) on 16 vCPUs (AMD EPYC).", "r²SCAN+SOC single point with band energies (34 atoms, 32 k-points, with a search for the band edges over many further k-points): 18 s on 16 vCPUs (AMD EPYC).", "Together these used 15 vCPU-minutes."]}}